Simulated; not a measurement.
{"formula": "MgSiO3", "space_group": "C2/c", "property": "point defect", "of": {"defect": "interstitial Mg"}, "method": {"name": "r²SCAN supercell at one k-point, searched from several starting structures in PBEsol, corrected for its size, and set against HSE06's band edges", "program": "VASP 6.6.1, with our DFT code for the band edges and the permittivity, and pydefect 0.10.1 for the correction", "known_error": "This sort of defect wasn't checked systematically, but donors' levels deeper than 0.1 eV were 0.4 eV from measured ones on average, and anion vacancies' 0.6 eV; formation energies were 0.5 eV off for Schottky and Frenkel pairs, nearly all in halides, and a like calculation of neutral oxygen vacancies was 0.8 eV off."}, "notes": ["Charges from +2 to 0 were calculated, in a supercell of 80 atoms whose images lie 10.1 Å apart. There, at one mean-value k-point, away from Γ, VASP relaxed seven defect structures with PBEsol, and then, with r²SCAN, the best at each charge that the defect held. A relaxation stops, often at its first step in the second functional, once it is predicted to gain under 4 meV more in the first or 8 meV in the second, and that gain is counted. One that runs out of steps may have up to 50 meV left. The size correction (after Kumagai and Oba) uses a static permittivity of 6.0 to 7.0 by axis.", "Only its likeliest places were calculated, so a lower one may have been missed. Only the nearest neighbours are listed, so longer bonds may be left out. HSE06 often makes so wide a gap too narrow, by a few tenths of an eV or, in the widest, by over 2 eV, so levels may lie further from one edge or both than is given, and one just inside the true gap may be missed. The edges' error also passes into the formation energies of charged states, and of those with a shallow or localised carrier.", "The remaining notes are on the crystal's structure and ground state.", "The gap in r²SCAN is typically 20 to 30% too narrow, by our tests."], "caution": "Some of these results are doubtful; see the notes after them.", "structure": {"cell": {"a": 10.064, "b": 8.719, "c": 5.309, "beta": 112.5}, "sites": [["Mg", "4e", 0, 0.0976, 0.25], ["Mg", "4e", 0, 0.7378, 0.25], ["Si", "8f", 0.2081, 0.4097, 0.2039], ["O", "8f", 0.1183, 0.0931, 0.6647], ["O", "8f", 0.1222, 0.2521, 0.1579], ["O", "8f", 0.1513, 0.4709, 0.8827]], "relaxed_in": "r²SCAN", "starting_structure": "a calculated one from the Materials Project"}, "values": {"host_band_gap_eV": 6.58, "stable_charges": [2, 0], "further_charges_may_be_stable": true, "transition_levels": [{"charges": "+2/0", "above_valence_band_eV": 6.3, "below_conduction_band_eV": 0.28}], "formation_energy_with_fermi_level_at_valence_band_top_eV": {"+2": -5.01, "0": 7.58}, "formation_energy_with_fermi_level_in_mid_gap_eV": 1.57, "growth_for_these_energies": {"favours_the_defect": "most", "chemical_potentials_from_elements_at_0_K_eV": {"Mg": -1.71}, "in_equilibrium_with": ["elemental Si", "solid SiO₂ from the Materials Project", "solid Mg₂SiO₄ from the Materials Project"]}, "opposite_growth": {"chemical_potentials_from_elements_at_0_K_eV": {"Mg": -5.14}, "in_equilibrium_with": ["O₂ gas at 1000 K and 1 bar", "solid SiO₂ from the Materials Project", "solid Mg₂SiO₄ from the Materials Project"], "adds_to_formation_energy_eV": 3.43}}, "ground_state": {"method": "r²SCAN", "program": "our DFT code", "energy_above_hull_meV_per_atom": 7, "magnetic_order": "none"}, "notes_on_the_results": {"notes": ["Aligned by the mean electrostatic potential, HSE06's valence-band top lies 0.87 eV below r²SCAN's, and its conduction-band bottom 0.24 eV above r²SCAN's, whose gap is 5.47 eV with the supercell's settings. Unless it is said below, a deep level stays put while those edges move, so its depth changes by that edge's shift.", "The level (+2/0) is where those two charges cross, but the charge +1 may be stable between them, since the search for a trapped electron found only one that has at most a quarter of its orbital on any one atom, and whose depth this method can't give. Such a carrier can still be a small polaron that one atom shares with its neighbours. By r²SCAN or r²SCAN+rVV10, with the self-interaction taken out, most that we examined had over two thirds of their orbital on seven atoms. The charge of 0 may not be stable at all, since the state at a charge of +1 may lie lower.", "At a charge of +2, it has 6 O at 2.01 to 2.30 Å, and one Mg atom has moved 1.4 Å away from it. At a charge of 0, it has 4 O at 1.90 to 2.15 Å.", "From its element at 0 K, whatever else that would form, it costs 1.71 eV less.", "No run was made at a negative charge, since the search stops where PBEsol shows no level of the defect's own for more electrons, so such a state isn't ruled out.", "These further numbers aren't settled. At a charge of +1 the search for a trapped electron found one that is bound by 1.35 eV, but only 19% of it lies on its leading atom. The distortion that traps the electron costs 2.76 eV, so that its light would peak at 2.47 eV.", "O₂ is taken as no richer than at 1000 K and 1 bar, and all else is at 0 K. With the Fermi level less than 2.51 eV above the valence-band top its energy is below zero, so it would form until it had pushed the Fermi level back.", "The remaining notes are on the crystal's structure and ground state.", "The crystal lies 7 meV per atom above another structure of this formula, a measured one (COD 1548551) in space group P2_1/c."]}, "run_times": {"this_property": ["Our DFT code, r²SCAN single point (20 atoms, 45 k-points): 10 s on 4 vCPUs (AMD EPYC 7R43).", "Our DFT code, HSE06 single point with band energies (20 atoms, 30 k-points, bands at 1 k-point): 41 s on 16 vCPUs (AMD EPYC).", "Our DFT code, r²SCAN single point with band energies (20 atoms, 100 k-points, bands at 4 k-points): 12 s on 4 vCPUs (AMD EPYC).", "Our DFT code, r²SCAN DFPT Γ-point phonons, permittivity and Born charges with their ground state (20 atoms, 45 k-points, further k-points of its own for the field's response): 2.0 min on 4 vCPUs (Intel Xeon Platinum 8488C).", "pydefect, finite-size charge corrections, 9 runs: 2 to 4 s each on 4 vCPUs (AMD EPYC), summing to 27 s.", "Its runs, timed or not, include those on the perfect crystal, and any on an element, but not those behind its hull of competing phases."]}}